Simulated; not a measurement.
{"formula": "BaCa(HPO4)2", "space_group": "P2_1/c", "property": "electric field gradients and quadrupole couplings", "method": {"name": "r²SCAN", "program": "dft", "known_error": "In our tests on 74 crystals, 83 quadrupole couplings of various elements lay typically 10% from the measured ones, and within 25% four times in five, though small ones can be far off."}, "notes": ["The gradients are for atoms at rest. Vzz is the tensor's principal value of largest size. A coupling is the size of eQVzz/h, for the isotope's tabulated quadrupole moment Q (Stone, IAEA, INDC(NDS)-0833, 2021). A site's number counts its element's sites in the structure's order.", "Our tests had no ²H. Where water or a CH₃, NH₃ or NH₄ group turns, a measured coupling is an average, and can be far smaller.", "The remaining notes are on the crystal's structure and ground state.", "The gap in r²SCAN is typically 20 to 30% too narrow, by our tests."], "caution": "Some of these results are doubtful; see the notes after them.", "structure": {"cell": {"a": 9.855, "b": 7.931, "c": 9.538, "beta": 115.64}, "sites": [["Ba", "4e", 0.2251, 0.1435, 0.0528], ["Ca", "4e", 0.2755, 0.6414, 0.2117], ["H", "4e", 0.0496, 0.6644, 0.3407], ["H", "4e", 0.4912, -0.0275, 0.3745], ["P", "4e", 0.0729, 0.5655, 0.836], ["P", "4e", 0.4988, 0.7395, 0.5751], ["O", "4e", 0.0264, 0.7345, 0.8951], ["O", "4e", 0.0766, 0.5287, 0.2561], ["O", "4e", 0.1412, 0.6095, 0.7245], ["O", "4e", 0.1779, 0.0284, 0.481], ["O", "4e", 0.3509, 0.6627, 0.557], ["O", "4e", 0.3611, 0.1377, 0.8271], ["O", "4e", 0.4859, 0.0892, 0.3283], ["O", "4e", 0.4941, 0.7159, 0.9167]], "relaxed_in": "r²SCAN", "starting_structure": "a measured one from the Crystallography Open Database"}, "values": {"sites": {"Ba": {"Vzz_1e21_V_per_m2": -10.6, "asymmetry": 0.13, "isotope": "137Ba", "quadrupole_coupling_size_MHz": 60.7, "highest_NQR_line_MHz": 30.4}, "Ca": {"Vzz_1e21_V_per_m2": 2.3, "asymmetry": 0.74, "isotope": "43Ca", "quadrupole_coupling_size_MHz": 2.27, "highest_NQR_line_MHz": 0.458}, "H1": {"Vzz_1e21_V_per_m2": 1.79, "asymmetry": 0.18, "isotope": "2H", "quadrupole_coupling_size_MHz": 0.124, "highest_NQR_line_MHz": 0.098}, "H2": {"Vzz_1e21_V_per_m2": 2.28, "asymmetry": 0.12, "isotope": "2H", "quadrupole_coupling_size_MHz": 0.157, "highest_NQR_line_MHz": 0.123}, "P1": {"Vzz_1e21_V_per_m2": 3.53, "asymmetry": 0.67}, "P2": {"Vzz_1e21_V_per_m2": 4.99, "asymmetry": 0.26}, "O1": {"Vzz_1e21_V_per_m2": 9.67, "asymmetry": 0.97, "Vzz_axis": "at 44° to the line to its nearest atom, an H", "isotope": "17O", "quadrupole_coupling_size_MHz": 5.99, "highest_NQR_line_MHz": 1.59}, "O2": {"Vzz_1e21_V_per_m2": 8.16, "asymmetry": 0.28, "Vzz_axis": "towards a neighbouring P", "isotope": "17O", "quadrupole_coupling_size_MHz": 5.05, "highest_NQR_line_MHz": 1.49}, "O3": {"Vzz_1e21_V_per_m2": 8.02, "asymmetry": 0.25, "Vzz_axis": "towards a neighbouring P", "isotope": "17O", "quadrupole_coupling_size_MHz": 4.97, "highest_NQR_line_MHz": 1.47}, "O4": {"Vzz_1e21_V_per_m2": 7.91, "asymmetry": 0.23, "Vzz_axis": "towards a neighbouring P", "isotope": "17O", "quadrupole_coupling_size_MHz": 4.9, "highest_NQR_line_MHz": 1.45}, "O5": {"Vzz_1e21_V_per_m2": 7.73, "asymmetry": 0.25, "Vzz_axis": "towards a neighbouring P", "isotope": "17O", "quadrupole_coupling_size_MHz": 4.79, "highest_NQR_line_MHz": 1.42}, "O6": {"Vzz_1e21_V_per_m2": 7.75, "asymmetry": 0.13, "Vzz_axis": "towards a neighbouring P", "isotope": "17O", "quadrupole_coupling_size_MHz": 4.8, "highest_NQR_line_MHz": 1.43}, "O7": {"Vzz_1e21_V_per_m2": 11.5, "asymmetry": 0.62, "Vzz_axis": "at 29° to the line to its nearest atom, an H", "isotope": "17O", "quadrupole_coupling_size_MHz": 7.15, "highest_NQR_line_MHz": 2.01}, "O8": {"Vzz_1e21_V_per_m2": 7.59, "asymmetry": 0.45, "Vzz_axis": "towards a neighbouring P", "isotope": "17O", "quadrupole_coupling_size_MHz": 4.7, "highest_NQR_line_MHz": 1.36}}}, "ground_state": {"method": "r²SCAN", "program": "dft", "energy_above_hull_meV_per_atom": 0, "magnetic_order": "none"}, "notes_on_the_results": {"notes": ["By Löwdin's projections, O1's p orbital along the axis of Vzz holds 1.50 electrons, and the two across it 1.78 each on average; O2's p orbital along the axis of Vzz holds 1.56 electrons, and the two across it 1.76 each on average; O7's p orbital along the axis of Vzz holds 1.48 electrons, and the two across it 1.79 each on average. These counts move charge from anions to cations, so they compare only between sites with like neighbours, and to about 0.03 electron. In our tests such counts followed large changes of a gradient, but not always those of about 10%.", "Where the asymmetry is near 1, Vzz's sign and axis say little."]}, "run_times": {"this_property": ["r²SCAN single point with electric field gradients (56 atoms, 64 k-points): 33 s on 16 vCPUs (AMD EPYC).", "r²SCAN single point (56 atoms, 64 k-points): 46 s on 16 vCPUs (AMD EPYC).", "Together these used 21 vCPU-minutes."]}}